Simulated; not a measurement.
{"formula": "RbSeH", "space_group": "P2_1/m", "property": "lattice thermal conductivity", "of": {"temperature_K": 300}, "method": {"name": "the phonons' Boltzmann equation with three-phonon, four-phonon and isotope scattering, and wave-like tunnelling between branches, on forces from r²SCAN+rVV10", "program": "The DFT code, phono3py 4.13 and FourPhonon 1.3, with our own scripts for the force constants", "known_error": "In our tests near 300 K, some in PBEsol, crystals that were too anharmonic for this method or had imaginary modes came out at 0.3 to 4 times the measured value."}, "notes": ["The crystal is taken as perfectly ordered, and any mixing of its elements on one kind of site, as in a solid solution, would usually lower the conductivity, and greatly if their masses differ widely.", "Wavevectors q are in the reciprocal axes of the conventional cell.", "The remaining notes are on the crystal's structure and ground state.", "The gap in r²SCAN+rVV10 is typically 20 to 30% too narrow, by our tests."], "caution": "Some of these results are doubtful; see the notes after them.", "values": {"conductivity_W_per_m_K": null}, "structure": {"cell": {"a": 4.576, "b": 5.372, "c": 7.053, "beta": 102.83}, "sites": [["Rb", "2e", 0.2475, 0.25, 0.2557], ["H", "2e", 0.5398, 0.25, 0.8918], ["Se", "2e", 0.248, 0.25, 0.7527]], "relaxed_in": "r²SCAN+rVV10", "starting_structure": "a calculated one, made by putting other elements into a structure from the Materials Project or the Crystallography Open Database and relaxing it with the learned potential PET-OMat"}, "ground_state": {"method": "r²SCAN+rVV10", "program": "dft", "energy_above_hull_meV_per_atom": 14, "magnetic_order": "none"}, "notes_on_the_results": {"notes": ["The conductivity isn't settled, since in displacements as large as thermal motion's at 300 K the cubic forces are 33.0% of the harmonic ones, and we trust force constants of the lattice at rest only up to 30%. The fitted force constants give no imaginary phonon.", "Its phonons' widths are on average 40.2% of their frequencies, counting none as over 100%, where we trust this perturbation theory only up to 8%. Without four-phonon scattering, whose calculated rates are unsure once they are so high, the mean width would be 12.5%. The solution itself came to 1.29 W/(m K), as a mean over directions. That and the figures below may be far off, and count as no values. In our tests, crystals that were too anharmonic mostly came out at 0.4 to 0.9 times their measured conductivities, but CuI at 4 times. The force constants were fitted to the forces in 244 randomly displaced supercells, with Born charges found by perturbation theory with r²SCAN.", "By direction, the solution came to 1.86 W/(m K) along a, 0.49 along b and 1.03 along c, and its principal values are 0.49, 0.49 and 2.90. The lowest lies along b.", "The heat capacity is 1.24 MJ/(m³ K). In displacements as large as classical thermal motion's, the cubic forces are 33% of the harmonic ones. The strongest bonds set that figure, which says little of a loosely held atom. Over all the modes, most of which carry little heat, the phonons' widths are on average 40.2% of their frequencies, and would be 12.5% without four-phonon scattering. Four-phonon collisions make 72% of the scattering of those that carry the heat.", "Half of the heat is carried by phonons below 44 cm⁻¹, and nine tenths below 78, in a spectrum that reaches 2356 and whose widest gap runs from 377 to 2348. Half is carried by free paths of over 1.5 nm, in modes that hold 6.8% of the heat capacity. Half is carried by phonons that are faster than 1.8 km/s, and half by those that live longer than 0.83 ps. These medians follow whichever modes still carry the heat, so more scattering can raise them. Those figures are of the mean over directions. In the worst one, half of the heat is carried by modes that hold 4.2% of the heat capacity, and the carriers' velocities have a median component that way of 1.4 km/s, and their lifetimes a median of 0.74 ps. In the best, those are 3.5%, 1.1 km/s and 0.91 ps.", "By frequency, 12% of the heat is carried below 20 cm⁻¹, and from there, in steps of 10 cm⁻¹, the shares are 14, 16, 18, 15, 10, 6 and 5%, with 4% above 90. By branch, counted from the lowest at each wavevector, the first 6 carry 16, 19, 20, 12, 12 and 8%, and the other 12 together 13%.", "These are the 8 modes with the largest shares of the heat on this mesh of 2,145 wavevectors, each with its number of equivalent wavevectors, its frequency, speed and lifetime, and their joint share: branch 3 at q = (0, 1/13, 1/11), ×4, 16 cm⁻¹, 2.7 km/s, 5.8 ps, 0.9%; branch 3 at q = (0, 1/13, 0), ×2, 14 cm⁻¹, 2.8 km/s, 6.7 ps, 0.7%; branch 3 at q = (1/15, 1/13, −1/11), ×4, 23 cm⁻¹, 3.1 km/s, 3.4 ps, 0.7%; branch 3 at q = (0, 0, 1/11), ×2, 15 cm⁻¹, 3.3 km/s, 5.2 ps, 0.7%; branch 3 at q = (1/15, 0, −1/11), ×2, 15 cm⁻¹, 3.0 km/s, 5.4 ps, 0.6%; branch 3 at q = (1/15, 1/13, 1/11), ×4, 23 cm⁻¹, 3.1 km/s, 3.3 ps, 0.6%; branch 3 at q = (1/15, 1/13, 0), ×4, 22 cm⁻¹, 3.2 km/s, 2.5 ps, 0.6%; branch 3 at q = (1/15, 0, 0), ×2, 11 cm⁻¹, 2.3 km/s, 6.3 ps, 0.5%. The modes nearest Γ also stand for the longer waves that the mesh misses, so their shares, and those of the lowest frequencies, depend on the mesh. The four-phonon rates are sampled at random, so the lifetime and share of a mode that is scattered mostly that way can be far off.", "It would be 115% higher without four-phonon scattering, the same with one isotope of each element, and the same by relaxation times, which treat every collision as resisting the flow. Tunnelling between modes gives 75% of it, or 0.97 W/(m K), which is left out of the shares of the heat above. In grains of 100 nm, whose walls scatter every phonon, it is 1.28 W/(m K), or 99% as much. That includes 0.97 W/(m K) of tunnelling, which was calculated again with the walls' scattering added to the modes' widths. Of the heat in those grains, tunnelling aside, half is carried below 44 cm⁻¹ and nine tenths below 78, and the lowest three branches carry 54%. With tunnelling, the conductivity within such a grain is 1.85 W/(m K) along a, 0.48 along b and 1.02 along c. Tunnelling isn't calculated again for the mean values without four-phonon scattering and with one isotope of each element, but is held at 0.97 W/(m K).", "By the fitted force constants, the lowest optical mode at Γ is 29 cm⁻¹, moving the atoms mostly along b, with 51% of its kinetic energy on Se and 48% on Rb; and the lowest mode of the waves that double the cell, at q = (0, 0, 1/2), is 18 cm⁻¹, moving the atoms mostly along b, with 55% of its kinetic energy on Rb and 44% on Se. Under 40 cm⁻¹ the fit can be off by tens of cm⁻¹, and can hide a weak instability. A mode can be low because its atoms are heavy, so these shares needn't show which atom is held most loosely.", "At 300 K its phonons are strongly damped. Heat then also shifts their frequencies, which is left out, and can change the value by a third or more. The widths and the four-phonon share may be too high, and the conductivity too low, since the crystal has stiff bonds, with phonons up to 2356 cm⁻¹, and where such bonds swing, as in a molecular ion, this method can overstate four-phonon scattering. Hydrogen's zero-point motion is large, and its effect on the force constants is left out. In our test, r²SCAN gave LiH 1.5 times its measured conductivity, and NaH 3 times a pressed pellet's.", "A separate calculation of its harmonic spectrum, by frozen waves, found no imaginary mode at its own wavevectors.", "The remaining notes are on the crystal's structure and ground state.", "The crystal lies 14 meV per atom above another structure of this formula, one from our own calculations in space group I4/m."]}, "run_times": {"this_property": ["Drawing of randomly displaced supercells: 1 s on 4 vCPUs (Intel Xeon).", "r²SCAN+rVV10 single point, 144 runs: from 5 s (30 atoms, 2×2×2 k-mesh) to 23 s (30 atoms, 3×3×3 k-mesh) on 16 vCPUs, summing to 24 min.", "r²SCAN+rVV10 single point, 104 runs: from 11 s (18 atoms, 12 k-points) to 41 s (18 atoms, 18 k-points) on 4 vCPUs (Intel Xeon), summing to 37 min.", "r²SCAN DFPT permittivity and Born charges with their ground state (6 atoms, 60 k-points, further k-points of its own for the field's response): 15 s on 16 vCPUs (Intel Xeon).", "phono3py and FourPhonon, phonon Boltzmann transport with three-phonon scattering and randomly sampled four-phonon processes, after a fit of force constants to given forces (6 atoms, 2,145 three-phonon q-points): 4.6 min on 16 vCPUs (Intel Xeon).", "Together these used 10 vCPU-hours."]}}